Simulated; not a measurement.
{"material": "A free film of monoclinic (P2₁/c) ZrO2 with (110) faces, 8 layers of cations thick, at its crystal's own lattice, with 1 × (O replaced by 2 Cl) on each face of the cell", "series": ["A free film of monoclinic (P2₁/c) ZrO2 with (110) faces, 8 layers of cations thick, at its crystal's own lattice, with both faces ended alike. What changes is the ending.", "A free film of a compound in the phase monoclinic (P2₁/c) with (110) faces, 8 layers of cations thick, at its crystal's own lattice, with 1 × (O replaced by 2 Cl) on each face of the cell. What changes is the compound.", "A free film of ZrO2 with faces that come from the fluorite cube's {110}, 8 layers of cations thick, at its crystal's own lattice, with 1 × (O replaced by 2 Cl) on each face of the cell. What changes is the phase and its face."], "method": "Plane-wave PAW DFT in VASP 6.6.1, with static nuclei and a 600 eV cutoff, on a neutral periodic film of Zr16O30Cl4 with 14 Å of vacuum and a dipole correction. It was cut from the crystal's r²SCAN+rVV10 structure (indexed on a cell of 5.130, 5.234 and 5.291 Å at 90.0°, 99.1° and 90.0°), with a face of 5.291 × 7.328 Å at 96.4°. Energies are on a 2×1 k-mesh that is shifted off Γ. Levels are on a 2×2 one with Γ, which can miss a band's edge, and so are HSE06's energies, as differences from r²SCAN+rVV10's. One-shot HSE06 is HSE06's energy and levels on r²SCAN+rVV10's orbitals, without self-consistency. There is no vibrational energy, substrate or electrode. The learned potential PET-MAD, with an electrostatic term of ours, relaxed 429 arrangements of a face on 1 cut of the crystal, with the inside held, and then 22 whole films. With its steps, r²SCAN+rVV10 relaxed 1 structure. No larger cell was searched, and no other phase unless the film fell into it. Every atom was free, with no symmetry. The other functionals' values are single points on that structure and on its crystal's. By our own marks, a film keeps its phase if at most a twentieth of its middle layers' bonds break, as few are new, and as vectors they lie within 0.42 Å of the crystal's on average. A bond that moves by over 1.2 Å counts as broken.", "known_errors": ["We have no measured energy for this sort of ending.", "The crystals' ionisation energies in HSE06, one-shot or self-consistent, against 9 from photoemission on oxides and GaN: 7% off on average (our mark is 10%), and 3 are too large in size; the changes between them are 71% off (mark 50%), and 24 of 27 go the right way. This missed our marks.", "A search with twice the effort, from another seed, found a lower form, by over 0.02 J/m², in 3 of 34 films with an ending or moved ions that keep their phase. The largest gain was 0.09 J/m², or 8% of their mean surface energy.", "The records give the forms so found, but a film with no such start may have missed as much.", "In PBEsol, Quantum ESPRESSO's energies for each area differ from VASP's by 1.1% on average, in 82 of our bare films.", "On average over the 319 of our bare ZrO2 films that had both, one-shot HSE06 differs from self-consistent HSE06 by 0.2% in the energy for each area, +0.05 eV (+0.6%) in the ionisation energy and +0.12 eV (+2.4%) in the gap."], "thickness_at_the_crystal's_density_nm": 1.46, "r²SCAN+rVV10_phase": "Of the 78 bonds that its middle has as cut, it has broken 0, and it has made 0 new. As vectors they lie 0.07 Å from the crystal's. The coordination there is 6.7. So it keeps its phase.", "energies": {"about": "The film's energy over that of its crystal and the gases, for the area of its two faces, so it's their mean. The cell takes up 4 HCl and gives off 2 H2O, as free molecules at 0 K.", "surface_energy_J_per_m2": {"r²SCAN+rVV10": 0.734, "r²SCAN": 0.599, "PBEsol": 0.548, "LDA": 0.647, "one-shot HSE06": 0.512, "spread_as_percent_of_the_main_value": 30}, "the_compound's_usual_phase": "monoclinic (P2₁/c)", "the_film's_energy_over_that_phase's_crystal_and_the_gases_meV_per_cation": {"r²SCAN+rVV10": 220.7, "r²SCAN": 180.2, "PBEsol": 164.7, "LDA": 194.6, "one-shot HSE06": 153.9}, "coverage": "2.59 × (O replaced by 2 Cl) per nm²", "energy_of_the_change_from_the_bare_film_eV": {"for": "each (O replaced by 2 Cl)", "r²SCAN+rVV10": -2.351, "r²SCAN": -2.147, "PBEsol": -1.984, "LDA": -2.203, "one-shot HSE06": -2.07, "methods_agree_on_the_sign": "yes"}}, "r²SCAN+rVV10_stress": {"about": "The film's stress beyond its crystal's, as the mean of its two faces. It's positive where a face would shrink, and x is along the cell's first axis.", "surface_stress_N_per_m": {"xx": -1.15, "yy": 0.24, "xy": -0.11}}, "levels_eV": {"the_top's_vacuum_over_the_bottom's": {"r²SCAN+rVV10": 0.0, "r²SCAN": 0.0, "PBEsol": 0.0, "LDA": 0.0}, "about_the_edges": "Against the vacuum beside each face. The film's own edges are its last filled and first empty levels, wherever in the film they lie. The crystal's edges are those of the bulk, placed by the mean potential at the middle layers' cations, so they leave out surface states and confinement.", "the_film's_own_edges": {"r²SCAN+rVV10": {"top": {"ionisation_energy": 8.4, "electron_affinity": 4.55}, "bottom": {"ionisation_energy": 8.4, "electron_affinity": 4.55}, "gap": 3.84}, "one-shot HSE06": {"top": {"ionisation_energy": 9.07, "electron_affinity": 4.12}, "bottom": {"ionisation_energy": 9.07, "electron_affinity": 4.11}, "gap": 4.96}}, "the_crystal's_edges": {"r²SCAN+rVV10": {"top": {"ionisation_energy": 8.8, "electron_affinity": 4.65}, "bottom": {"ionisation_energy": 8.8, "electron_affinity": 4.65}, "gap": 4.15}, "one-shot HSE06": {"top": {"ionisation_energy": 9.53, "electron_affinity": 4.22}, "bottom": {"ionisation_energy": 9.53, "electron_affinity": 4.22}, "gap": 5.31}}, "change_in_the_crystal's_ionisation_energy_from_the_bare_film_as_the_faces'_mean": {"r²SCAN+rVV10": 2.72, "one-shot HSE06": 2.72, "methods_agree_on_the_sign": "yes"}}, "r²SCAN+rVV10_structure": {"about": "Coordinations are Hoppe's effective ones, with their weighted bond lengths. An anion's charge is Bader's, with its hydrogens'. A face's anions are those down to 1.2 Å under its outer layer of cations.", "space_group_within_0.05_A": "P-1", "its_cut_leaves_two_like_faces": true, "the_crystal": {"coordination": 6.7, "bond_A": 2.143, "bader_charge_e": 2.67, "anions": ["4 O on 3 cations at 2.10 Å, -1.31 e", "4 O on 4 cations at 2.21 Å, -1.36 e"]}, "layers_of_cations_from_the_top": {"coordination": [5.9, 6.7, 6.7, 6.7, 6.7, 6.7, 6.7, 5.9], "bond_A": [2.17, 2.164, 2.138, 2.142, 2.142, 2.138, 2.164, 2.17], "bader_charge_e": [2.6, 2.66, 2.67, 2.67, 2.67, 2.67, 2.66, 2.6]}, "spacings_between_them_A": [1.457, 2.159, 1.508, 2.134, 1.508, 2.16, 1.457], "their_changes_from_the_crystal's_percent": [-4.1, 1.9, -0.8, 0.7, -0.8, 1.9, -4.1], "each_face's_anions_and_any_foreign_ones_inside": {"top": ["1 Cl on 1 cation at 2.38 Å, -0.65 e", "1 Cl on 2 cations at 2.63 Å, -0.69 e", "4 O on 3 cations at 2.10 Å, -1.29 e"], "bottom": ["1 Cl on 1 cation at 2.38 Å, -0.65 e", "1 Cl on 2 cations at 2.63 Å, -0.69 e", "4 O on 3 cations at 2.10 Å, -1.29 e"]}, "cell_A": [[5.291, 0.0, 0.0], [-0.814, 7.283, 0.0], [0.0, 0.0, 31.3]], "fractional_positions": {"Cl": "0.0985 0.2097 0.7760; 0.5511 0.9172 0.7269; 0.4962 0.8856 0.2731; 0.9491 0.5931 0.2240", "O": "0.3629 0.5173 0.7067; 0.8873 0.5309 0.7059; 0.0548 0.0054 0.6854; 0.7425 0.2407 0.6654; 0.2634 0.3223 0.6429; 0.4060 0.7485 0.6409; 0.9006 0.7261 0.6388; 0.4811 0.0349 0.5936; 0.9770 0.0431 0.5930; 0.6202 0.4369 0.5897; 0.1380 0.5276 0.5690; 0.8323 0.7632 0.5473; 0.3439 0.8540 0.5271; 0.9881 0.2440 0.5244; 0.4901 0.2516 0.5218; 0.5570 0.5511 0.4782; 0.0591 0.5586 0.4756; 0.7032 0.9485 0.4729; 0.2148 0.0394 0.4527; 0.9090 0.2750 0.4310; 0.4270 0.3657 0.4103; 0.0702 0.7595 0.4070; 0.5661 0.7677 0.4064; 0.1466 0.0765 0.3612; 0.6413 0.0541 0.3591; 0.7839 0.4803 0.3571; 0.3048 0.5620 0.3345; 0.9924 0.7973 0.3146; 0.1601 0.2718 0.2940; 0.6844 0.2855 0.2933", "Zr": "0.0797 0.2933 0.7026; 0.1562 0.7414 0.6930; 0.6111 0.4949 0.6564; 0.7225 0.9762 0.6461; 0.1742 0.7999 0.5850; 0.2635 0.2750 0.5795; 0.7085 0.0156 0.5367; 0.7916 0.4880 0.5315; 0.2555 0.3145 0.4685; 0.3386 0.7870 0.4633; 0.7837 0.5277 0.4205; 0.8729 0.0026 0.4149; 0.3247 0.8264 0.3539; 0.4362 0.3078 0.3436; 0.8911 0.0614 0.3069; 0.9676 0.5095 0.2974"}}, "run_times": ["a crystal's r²SCAN+rVV10 relaxation in VASP, with steps from PET-MAD (12 atoms): 274 s on 16 vCPUs (AMD EPYC).", "a search of the faces with the learned potential PET-MAD, 5 runs (48 to 50 atoms): 105 to 172 s each on 16 vCPUs (Intel Xeon).", "a film's r²SCAN+rVV10 relaxation in VASP, with steps from PET-MAD, 2 runs (48 to 50 atoms): 439 to 593 s each on 16 vCPUs (AMD EPYC).", "relaxations with the learned potential PET-MAD, 2 runs (48 to 50 atoms): 30 to 40 s each on 8 vCPUs (AMD EPYC, Intel Xeon).", "a film's single points in VASP, in r²SCAN+rVV10, r²SCAN, PBEsol and the LDA, with Bader's charges by critic2, 2 runs (48 to 50 atoms): 744 to 1,426 s each on 16 vCPUs (AMD EPYC).", "a film's one-shot HSE06 single point in VASP, after one in r²SCAN+rVV10, 2 runs (48 to 50 atoms): 578 to 792 s each on 16 vCPUs (AMD EPYC, Intel Xeon).", "a crystal's single points in VASP, in r²SCAN+rVV10, r²SCAN, PBEsol and the LDA, with Bader's charges by critic2 (12 atoms): 163 s on 8 vCPUs (Intel Xeon).", "a crystal's one-shot HSE06 single point in VASP, after one in r²SCAN+rVV10, 2 runs (12 atoms): 160 to 197 s each on 8 vCPUs (AMD EPYC, Intel Xeon).", "a crystal's single points in VASP, in r²SCAN+rVV10, r²SCAN, PBEsol and the LDA, with Bader's charges by critic2 (12 atoms): 179 s on 16 vCPUs (AMD EPYC).", "a film's HSE06 single point in VASP, after one in r²SCAN+rVV10 (48 atoms): 4,874 s on 32 vCPUs (AMD EPYC).", "a crystal's HSE06 single point in VASP, after one in r²SCAN+rVV10 (12 atoms): 1,028 s on 32 vCPUs (AMD EPYC).", "a molecule's r²SCAN+rVV10 relaxation in VASP, and its single points in the other functionals, 2 runs (2 to 3 atoms): 239 to 457 s each on 16 vCPUs (AMD EPYC)."]}